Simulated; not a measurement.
{"formula": "Ni4PdAu", "space_group": "F-43m", "property": "Mössbauer parameters", "of": {"nucleus": "197Au"}, "method": {"name": "r²SCAN", "program": "dft", "known_error": "In our tests on ten salts, and no alloy, its splittings missed the measured ones by 0.4 mm/s on average, and by as much where they were small."}, "notes": ["The parameters are for atoms at rest. They are calculated with harder PAW data than usual. Velocities are for the γ ray of 77.3 keV.", "The hyperfine field rests on the calculated magnetic order, leaves out its orbital and dipolar parts, which can be as large, and isn't given as a value. It has hardly been tested at this nucleus, and may be several times off.", "The values leave out spin–orbit coupling.", "The remaining notes are on the crystal's structure and ground state.", "r²SCAN can give a metal moments that are too large, or that the real one lacks, and can choose the wrong order."], "structure": {"cell": {"a": 6.675}, "sites": [["Ni", "16e", 0.6253, 0.6253, 0.6253], ["Pd", "4a", 0, 0, 0], ["Au", "4c", 0.25, 0.25, 0.25]], "relaxed_in": "r²SCAN", "starting_structure": "a calculated one from the Alexandria database"}, "values": {"sites": {"Au": {"isomer_shift_mm_per_s": null, "quadrupole_splitting_mm_per_s": 0, "contact_hyperfine_field_T": null}}}, "ground_state": {"method": "r²SCAN", "program": "dft", "energy_above_hull_meV_per_atom": 126, "magnetic_order": "ferromagnetic"}, "notes_on_the_results": {"notes": ["At Au the isomer shift comes out as +0.71 mm/s.", "At Au the calculation gives a contact hyperfine field of −6.0 T, counted as positive along the crystal's net spin moment.", "By Löwdin's projections, Au's d orbitals hold 9.69 electrons. These counts move charge from anions to cations, so they compare only between sites with like neighbours, and to about 0.03 electron.", "The isomer shift is against a source in Pt, from the density at the nucleus by a straight line that is fitted to the measured shifts of 12 sites. It misses those by nearly a fifth of their range, so the shift isn't given as a value."]}, "run_times": {"this_property": ["r²SCAN single point with electric field gradients, 2 runs (6 atoms, spin-polarised, 800 eV cutoff): 2.8 min (14×14×14 k-mesh) and 4.3 min (17×17×17 k-mesh) on 4 vCPUs (Intel Xeon).", "r²SCAN single point (6 atoms, 12×12×12 k-mesh, spin-polarised): 84 s on 4 vCPUs (Intel Xeon).", "Together these used 34 vCPU-minutes."]}}